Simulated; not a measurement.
{"material": "amorphous Ti₇₁La₁₇Hf₁₂ oxide", "family": "amorphous high-κ oxides", "design": {"base": "Ti", "second": "La", "second_percent": 17, "third": "Hf", "third_percent": 12, "fourth": null, "fourth_percent": 0, "nitrogen": 0}, "nominal_atomic_percent": {"Hf": 4.12, "La": 5.83, "O": 65.69, "Ti": 24.36}, "method": "The learned potential PET-MAD-S 1.6 cooled 6 melts of about 100 atoms (starting temperature 2900 to 3600 K) at 64 to 79 K/ps, with its pressure corrected to DFT's, to 45% of their starting temperature, and then to 300 K in a few ps. r²SCAN+rVV10 then relaxed each glass's atoms and volume at 0 K. Springs kept the hot anions from pairing. So fast a quench leaves more disorder than a real glass has, and the composition may really crystallise or unmix. VASP then calculated the cells in r²SCAN+rVV10 at one k-point, without spin. A cell counts as relaxed if no force is over 0.15 eV/Å. A learned potential proposes how the ions follow a strain or a field, and directions in which it slides are pinned. That can leave one cell's modulus a fifth too high. The moduli are Voigt's averages, an upper bound. Neighbours are counted within 1.32 times the cation's usual distance to its three nearest anions, and their means are over the cations. The mean bond length averages each kind of bond's median. The formation energy is from the elements' crystals and molecules, whose runs had their own cutoff and k-meshes, with no correction. The electrons' responses are plain r²SCAN's. The spectrum is of independent electrons on a finer mesh, with the empty bands raised by HSE06's shift. Tauc's line is fitted where α is 30,000 to 200,000 per cm, and no gap is given where it ends well below the cells' lowest transitions. The index is at 633 nm, from ε∞ in a finite field, with that spectrum's dispersion.", "check_against_measurements": {"summary": "Against measurements on dense films and bulk glasses of oxides and oxynitrides, this method's mean error, and its root-mean-square error in a change, were: density 1% low and 5% (45 cases); Young's modulus 18% low and 21% (29 cases); index 1% high and 3% (34 cases); dielectric constant κ 3% low and 37% (76 cases); Tauc gap 13% low and 23% (31 cases, and 1 with no value). Over amorphous materials of all sorts, they were 1% high and 2% for 50 bond lengths, and 1% high and 13% for 53 coordination numbers. No formation energy or thermal conductivity was compared.", "properties": {"density": {"bar": "met", "least_change_taken_as_resolved": "12%"}, "Young's modulus": {"bar": "missed, with an error in a change of 21% (23% among films), against a bar of 11% and 64% for predicting no change", "least_change_taken_as_resolved": "26%"}, "refractive index": {"bar": "missed, with an error in a change of 4.1% among films, against a bar of 3.5% and 19% for predicting no change", "least_change_taken_as_resolved": "7%"}, "dielectric constant κ": {"bar": "missed, with an error in a change of 37% (45% among films), against a bar of 15% and 90% for predicting no change", "least_change_taken_as_resolved": "57%"}, "Tauc gap": {"bar": "missed, with an error in a change of 23%, against a bar of 9% and 39% for predicting no change", "least_change_taken_as_resolved": "26%"}, "mean bond length": {"bar": "missed, with an error in a change of 2.7% among films, against a bar of 2% and 22% for predicting no change", "least_change_taken_as_resolved": "4%"}, "mean coordination number": {"bar": "missed, with an error in a change of 13% (15% among films), against a bar of 10% and 69% for predicting no change", "least_change_taken_as_resolved": "17%"}}}, "density_g_per_cm3": {"mean": 5.169, "standard_error": 0.025, "cells": 6}, "youngs_modulus_gpa": {"mean": 109.927, "standard_error": 3.919, "cells": 6}, "refractive_index": {"mean": 2.303, "standard_error": 0.006, "cells": 4}, "static_dielectric_constant": {"mean": 30.094, "standard_error": 1.198, "cells": 4}, "tauc_gap_ev": {"mean": 4.143, "standard_error": 0.03, "cells": 4}, "mean_coordination": {"mean": 6.188, "standard_error": 0.036, "cells": 6}, "mean_bond_length_angstrom": {"mean": 2.097, "standard_error": 0.005, "cells": 6}, "formation_energy_ev_per_atom": {"mean": -3.467, "standard_error": 0.002, "cells": 6}, "reuss_lower_bound_on_youngs_modulus_gpa": 83.578, "neighbours": {"Hf": {"O": {"number": 6.542, "median_distance_angstrom": 2.098}}, "La": {"O": {"number": 8.5, "median_distance_angstrom": 2.538}}, "O": {"Hf": {"number": 0.396, "median_distance_angstrom": 2.098}, "La": {"number": 0.773, "median_distance_angstrom": 2.538}, "Ti": {"number": 2.066, "median_distance_angstrom": 1.931}}, "Ti": {"O": {"number": 5.565, "median_distance_angstrom": 1.931}}}, "spectrum": {"note": "Near and below the gap it includes the defect states that so fast a quench leaves.", "photon_energy_ev": [3.1, 3.6, 4.1, 4.6, 5.1, 5.6, 6.1, 6.6, 7.1], "epsilon_2": [0.0, 0.0, 0.021, 0.858, 3.247, 5.166, 5.892, 5.753, 5.404]}, "notes_on_the_results": {"remarks": ["HSE06's highest filled and lowest empty levels at Γ, which may be a defect's, lie 4.25, 4.06, 4.05, 4.13 eV apart in the cells. It puts the six levels on each side of the gap 1.18 eV further apart, on average, than r²SCAN does.", "Tauc's line is fitted to the cells' mean r²SCAN spectrum of independent electrons, raised by that much, where α is 30,000 to 200,000 cm⁻¹. α first reaches 10,000 cm⁻¹ at 4.30 eV and 100,000 cm⁻¹ at 4.70 eV.", "The cells' own indices are 2.308, 2.307, 2.286, 2.313, and those cells' mean density is 5.199 g/cm³."]}, "run_times": ["melt and quench on the learned potential PET-MAD-S 1.6 (with VASP's single points, to correct its pressure), 6 runs (99 to 102 atoms): 6,630 to 6,912 s each on 4 vCPUs (AMD EPYC).", "r²SCAN+rVV10 relaxation in VASP, 6 runs (99 to 102 atoms): 363 to 820 s each on 16 vCPUs (AMD EPYC, Intel Xeon).", "r²SCAN response to a field in VASP, 4 runs (99 to 102 atoms): 2,163 to 3,862 s each on 16 vCPUs (AMD EPYC).", "r²SCAN response to a field in VASP (again, by damped steps, as the Born charges had missed their sum rule) (99 atoms): 2,933 s on 16 vCPUs (AMD EPYC).", "r²SCAN+rVV10 force constants in VASP, 4 runs (99 to 102 atoms): 861 to 1,384 s each on 16 vCPUs (AMD EPYC, Intel Xeon).", "r²SCAN+rVV10 elastic constants in VASP, 6 runs (99 to 102 atoms): 1,147 to 2,118 s each on 16 vCPUs (AMD EPYC, Intel Xeon).", "HSE06 levels in VASP, 4 runs (99 to 102 atoms): 240 to 714 s each on 16 vCPUs (AMD EPYC, Intel Xeon).", "r²SCAN optical spectrum in VASP, 4 runs (99 to 102 atoms): 743 to 1,275 s each on 16 vCPUs (AMD EPYC, Intel Xeon)."]}